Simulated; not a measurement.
{"formula": "MgAu4Zn5", "space_group": "C2/m", "property": "Mössbauer parameters", "of": {"nucleus": "197Au"}, "method": {"name": "r²SCAN", "program": "dft", "known_error": "Those of linear gold(I) were 11 to 38% too small, and those of square-planar gold(III) up to 1.9 mm/s off, most of all where the measured one is near zero."}, "notes": ["Spin–orbit coupling is left out, which can move the gradients at and beside Au. In our tests it moved some heavy elements' by next to nothing, and Bi's in Bi₂Se₃ by over half.", "The line was fitted to shifts from −1.47 to +2.45 mm/s, so one outside that range may be further off."], "structure": {"cell": {"a": 13.349, "b": 4.42, "c": 5.583, "beta": 104.25}, "sites": [["Mg", "2a", 0, 0, 0], ["Au", "4i", 0.2035, 0, 0.3304], ["Au", "4i", 0.4043, 0, 0.1926], ["Zn", "2c", 0, 0, 0.5], ["Zn", "4i", 0.2124, 0, 0.8413], ["Zn", "4i", 0.3983, 0, 0.6747]], "relaxed_in": "r²SCAN", "starting_structure": "a calculated one from the Alexandria database"}, "values": {"sites": {"Au1": {"isomer_shift_mm_per_s": null, "quadrupole_splitting_mm_per_s": 0.72, "Vzz_1e21_V_per_m2": 6.67, "asymmetry": 0.28, "Vzz_axis": "towards a neighbouring Zn"}, "Au2": {"isomer_shift_mm_per_s": null, "quadrupole_splitting_mm_per_s": 1.44, "Vzz_1e21_V_per_m2": 12.4, "asymmetry": 0.75, "Vzz_axis": "towards a neighbouring Zn"}}}, "ground_state": {"method": "r²SCAN", "program": "dft", "energy_above_hull_meV_per_atom": 29, "magnetic_order": "none"}, "notes_on_the_results": {"notes": ["The parameters are for atoms at rest. Velocities are for the γ ray of 77.3 keV. The splitting has the sign of eQVzz, for the ground level's tabulated quadrupole moment Q of +547 mb (Stone, IAEA, INDC(NDS)-0833, 2021). A site's number counts its element's sites in the structure's order.", "At Au1 the isomer shift comes out as +2.59 mm/s.", "At Au2 the isomer shift comes out as +3.89 mm/s.", "By Löwdin's projections in the DFT code, Au1's d orbitals hold 9.78 electrons, and dxy + dx²−y² − (dxz + dyz)/2 − dz² is −0.01, with z along the axis of Vzz; Au2's d orbitals hold 9.79 electrons, and dxy + dx²−y² − (dxz + dyz)/2 − dz² is −0.02, with z along the axis of Vzz. These counts move charge from anions to cations, so they compare only between sites with like neighbours, and to about 0.03 electron. A positive imbalance makes Vzz more positive, but uneven p orbitals, which aren't counted, often outweigh it.", "The isomer shift is against a source in Pt, from the density at the nucleus by a straight line that is fitted to the measured shifts of 12 sites. It misses those by nearly a fifth of their range, so the shift isn't given as a value."]}, "run_times": {"this_property": ["r²SCAN single point with electric field gradients (10 atoms, 2,700 k-points): 38 s on 16 vCPUs (Intel Xeon).", "r²SCAN single point with electric field gradients on a coarser k-mesh as a check (10 atoms, 1,280 k-points): 3.1 min on 4 vCPUs (Intel Xeon).", "r²SCAN single point (10 atoms, 588 k-points): 19 s on 16 vCPUs (AMD EPYC).", "Together these used 28 vCPU-minutes."]}}